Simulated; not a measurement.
{"formula": "K2TcBr4Cl2", "space_group": "C2/m", "property": "refractive index and optical absorption", "method": {"name": "r²SCAN+rVV10 by independent particles, moved to HSE06's gap, without excitons, local fields, phonons or spin–orbit coupling", "program": "dft", "known_error": "We have no test on magnets, and in our tests on 54 other crystals with direct gaps over 1.2 eV, it missed the refractive index measured below the gap by 3% on average."}, "notes": ["In a magnet one shift for all transitions is crude, and those within an ion's own shell, which colour many such crystals, are missing.", "The onsets share the error of HSE06's gap. In our one test on a magnet of a 4d or 5d metal HSE06's gap was about 2 eV wider than the measured one, and in 44 magnetic insulators of 3d metals it missed by 0.7 eV on average.", "The remaining notes are on the crystal's structure and ground state.", "Without a U, the gap in r²SCAN+rVV10 of a compound with moments on an open d shell can be several times too narrow.", "r²SCAN+rVV10 can choose the wrong magnetic order, or give one to a crystal that really has none."], "structure": {"cell": {"a": 12.1, "b": 7.221, "c": 7.375, "beta": 127.06}, "sites": [["K", "4i", 0.2485, 0, 0.7266], ["Tc", "2a", 0, 0, 0], ["Br", "8j", 0.0285, 0.2453, 0.788], ["Cl", "4i", 0.2408, 0, 0.2889]], "relaxed_in": "r²SCAN+rVV10", "starting_structure": "a calculated one from the Alexandria database"}, "values": {"refractive_index_at_long_wavelengths": 2.02, "electronic_permittivity": 4.09, "refractive_index_at_589_nm": 2.16, "refractive_index_at_589_nm_by_polarisation": {"at 48° from a": 2.06, "at 16° from c": 2.19, "at 12° from b": 2.21}, "birefringence_at_long_wavelengths": 0.1, "birefringence_at_589_nm": 0.15, "abbe_number": 7.9, "onset_of_direct_absorption_at_1_per_μm_eV": 2.98, "onset_above_band_gap_eV": 0.21, "onset_of_direct_absorption_at_10_per_μm_eV": 3.04, "direct_absorption_at_589_nm_per_μm": 0, "efficiency_of_an_ideal_solar_cell_0.5_μm_thick_by_direct_absorption_percent": 4.9}, "ground_state": {"method": "r²SCAN+rVV10", "program": "dft", "energy_above_hull_meV_per_atom": 2, "magnetic_order": "antiferromagnetic"}, "notes_on_the_results": {"notes": ["Every transition is moved up by 0.84 eV, which makes the least direct gap 2.77 eV, as in HSE06. That is also its band gap.", "The transition across r²SCAN+rVV10's least direct gap is forbidden or nearly so: its Kane energy 2|p|²/m is under 0.01 eV. The first transition at that point whose mean Kane energy is 1 eV or more lies 1.48 eV higher.", "The polarisations' onsets lie close together: their spread, from where one reaches 1 per μm to where all do, is 0.04 eV.", "Up to 10 eV, the mean ε₂, smoothed by 0.1 eV, has 6 peaks, of which the lowest in energy and the most prominent are 2.5 at 3.1 eV, 3.6 at 4.4 eV, 2.6 at 6.2 eV and 2.3 at 7.1 eV.", "Sunlight (AM1.5G) offers 3.3 mA/cm² above the band gap of 2.77 eV, of which a film 500 nm thick on a mirror, with no reflection at its front, absorbs 2.2. With only the radiative loss of a perfect absorber with that gap, a film's efficiency would be 4.9%."]}, "run_times": {"this_property": ["HSE06 single point with band energies (18 atoms, 18 k-points, bands at 8 k-points, spin-polarised): 43 s on 32 vCPUs (AMD EPYC).", "r²SCAN+rVV10 single point with independent-particle optics (18 atoms, 72 k-points, 36-point k-mesh for the optics, 176 bands, k·p interpolation between the k-points, spin-polarised): 2.0 min on 16 vCPUs (Intel Xeon).", "r²SCAN+rVV10 single point with independent-particle optics (18 atoms, 72 k-points, 1 k-point for the optics, 44 empty bands, spin-polarised): 65 s on 16 vCPUs (AMD EPYC).", "Together these used 73 vCPU-minutes."]}}